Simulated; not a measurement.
{"property": "binding energies and charge levels of a defect pair", "host": "Hf₀.₅Zr₀.₅O₂ in hafnia's polar orthorhombic form, with Hf and Zr in alternate (001) planes", "formula": "HfZrO4", "space_group": "Pc", "defect": "Al on a site of Hf next to Ta on a site of Hf", "symbol": "Al_Hf–Ta_Hf", "method": "The defects' values and the gaps are calculated by DFT, and not measured. The main ones are the hybrid HSE06's, with PBE0's and r²SCAN's beside them where those were obtained. The program is the DFT code, a plane-wave PAW code, at 420 eV, with one mean-value k-point in each supercell. In every functional the cell is held at r²SCAN's lattice, and the host's sites and the distances between them are r²SCAN's. At each charge r²SCAN relaxed many starts in the small cell (sites, bonds made or broken, spins and random moves), and the best of those in the main cell. HSE06 then relaxed the best few at the charges that might be stable, with further starts where a carrier might settle on one atom. PBE0, whose gap is wider, relaxed HSE06's lowest states again. Charged cells have Kumagai and Oba's correction (Phys. Rev. B 89, 195205), by our own code, with the static permittivity. Band edges are the perfect crystal's in the same functional, a hybrid's from a coarse mesh plus r²SCAN's change to a fine one, and they aren't shifted to the measured gap. As a check of the size, r²SCAN's lowest structures were relaxed again in the large cell. There is no spin–orbit coupling, dispersion term or vibrational energy. Each run's spin is collinear and fixed. Open shells with no net spin were tried only on dangling bonds in a covalent crystal, or where some moments had turned over by themselves. Holes on separate anions were mostly tried only with parallel spins, so their net spin is undecided.", "known_error": "Against 60 measured levels of pairs, most of them in Si and none a deep one in an oxide, this method's HSE06 missed by 0.09 eV on average and by at most 0.42, so close levels or spins may be in the wrong order, and 14 of the 60 came out metastable or at or beyond a band's edge. Against 18 measured binding energies HSE06 missed by 0.21 eV on average and by at most 0.74, nearly always binding too strongly. Other functionals' values weren't checked against measurements. Levels in wide-gap oxides and nitrides are probably less sure, since they move with the share of exact exchange. The large cell moved about 95% of r²SCAN's levels and bindings by 0.09 eV or less, though it tends to move a layered host's further. Searching 61 defects again, with three times the random moves, found a lower state in HSE06 for 5 of them, by 0.2 to 0.5 eV, and at 7 of 183 stable charges.", "definitions": "The two parts are nearest neighbours of their kinds of site, and an interstitial lies beside its partner or on an atom beside it. A binding energy is the separate parts' energy less the pair's, so it's positive where they attract. At a fixed charge the parts share it in the cheapest way that their counted states allow, which may leave a hole (h⁺) or an electron (e⁻) to the crystal. At a given Fermi level each has its own stable charge, and electrons come and go at that level. A neutral defect is the lowest of its neutral state and its charged ones with their carriers given to the crystal, at the band's edge or self-trapped. Each charge has the lowest sites, shape and spin that were found for it, so a level may join states on unlike sites. Levels are thermodynamic. Stable charges, structures and unlabelled values are HSE06's. A level at or just beyond an edge is of a localised state, and may lie inside the real gap, above all where HSE06's is too narrow. Another functional's values are for the same charges, from its own valence band, and may lie outside its own gap. They're left out where no such state was obtained in it, or its lowest isn't counted. A state isn't counted if a carrier has over 30% of its weight spread on the far half of the atoms, so shallow, hydrogen-like levels are missing, and such a donor or acceptor shows as charged across the gap. Nor is one in which the host breaks down at an extreme charge, by joining its anions with more holes than the parts bring or by further atoms leaving their sites, though most that have a milder charge's shape do count, as do most pairs with v_O at +2. Such states weren't searched in full. A state's energy is its cell's less the perfect cell's, with its electrons exchanged at the valence band's top and no reservoir for its atoms. Its nearest atoms are in Å from its middle. An atom's moment is the spin in its share of the cell, which can be a neighbour's dangling bond's. A small v is a vacancy.", "notes_with_values_in_HSE06_unless_they_name_another_method": ["At charges of +5 and above the search is much less sure in this polar host. In HSE06, like defects in polar HfO₂ and Hf₀.₅Zr₀.₅O₂ differed there by up to 2 eV.", "Some of these results are doubtful; see the notes after them."], "band_gap_eV": {"HSE06": 5.58, "PBE0": 6.35, "r2SCAN": 4.47}, "binding_energies": {"at_fixed_charge": [{"reaction": "Al_Hf(+1) + Ta_Hf(+1) → Al_Hf–Ta_Hf(+2)", "doubt": "Undecided, since in HSE06 it would move by -0.7 eV with the rearranged states that aren't counted.", "binding_eV": {"HSE06": 0.14, "PBE0": 0.14, "r2SCAN": 0.13}}, {"reaction": "Al_Hf(0) + Ta_Hf(+1) → Al_Hf–Ta_Hf(+1)", "binding_eV": {"HSE06": 0.25, "PBE0": 0.25, "r2SCAN": 0.25, "r2SCAN_in_the_large_cell": 0.25}}, {"reaction": "Al_Hf(-1) + Ta_Hf(+1) → Al_Hf–Ta_Hf(0)", "binding_eV": {"HSE06": 0.39, "PBE0": 0.39, "r2SCAN": 0.38, "r2SCAN_in_the_large_cell": 0.37}}, {"reaction": "Al_Hf(-1) + Ta_Hf(0) → Al_Hf–Ta_Hf(-1)", "binding_eV": {"HSE06": 0.09, "PBE0": 0.09, "r2SCAN": 0.1, "r2SCAN_in_the_large_cell": 0.1}}, {"reaction": "Al_Hf(-1) + Ta_Hf(-1) → Al_Hf–Ta_Hf(-2)", "binding_eV": {"HSE06": -0.03, "PBE0": -0.03, "r2SCAN": -0.06, "r2SCAN_in_the_large_cell": -0.08}}, {"reaction": "Al_Hf(-1) + Ta_Hf(-3) → Al_Hf–Ta_Hf(-4)", "binding_eV": {"HSE06": -0.22, "PBE0": -0.22, "r2SCAN": -0.2, "r2SCAN_in_the_large_cell": -0.11}}, {"reaction": "Al_Hf(-1) + Ta_Hf(-4) → Al_Hf–Ta_Hf(-5)", "binding_eV": {"HSE06": -0.21, "PBE0": -0.21, "r2SCAN": -0.18, "r2SCAN_in_the_large_cell": -0.1}}], "by_fermi_level_in_HSE06": [{"fermi_level": "the host's own trapped hole's", "reaction": "Al_Hf(+1) + Ta_Hf(+1) → Al_Hf–Ta_Hf(+2)", "doubt": "Undecided, since in HSE06 it would move by -0.5 eV with the rearranged states that aren't counted.", "binding_eV": {"HSE06": 0.14}}, {"fermi_level": "mid-gap", "reaction": "Al_Hf(-1) + Ta_Hf(+1) → Al_Hf–Ta_Hf(0)", "binding_eV": {"HSE06": 0.39}}, {"fermi_level": "the conduction band's bottom", "reaction": "Al_Hf(-1) + Ta_Hf(-4) → Al_Hf–Ta_Hf(-5)", "binding_eV": {"HSE06": -0.21}}], "between_neutral_defects_in_HSE06": {"binding_eV": {"HSE06": 3.99}, "with_their_carriers_in_the_crystal": []}}, "stable_charges_in_HSE06": [2, 1, 0, -1, -2, -4, -5], "charge_transition_levels": [{"transition": "(+2/+1)", "above_valence_band_eV": {"HSE06": 0.4, "PBE0": 0.78, "r2SCAN": -0.22}, "below_conduction_band_in_HSE06_eV": 5.18}, {"transition": "(+1/0)", "above_valence_band_eV": {"HSE06": 0.9, "PBE0": 1.28, "r2SCAN": 0.26, "r2SCAN_in_the_large_cell": 0.25}, "below_conduction_band_in_HSE06_eV": 4.69}, {"transition": "(0/-1)", "above_valence_band_eV": {"HSE06": 4.94, "PBE0": 5.33, "r2SCAN": 4.22, "r2SCAN_in_the_large_cell": 4.21}, "below_conduction_band_in_HSE06_eV": 0.65}, {"transition": "(-1/-2)", "above_valence_band_eV": {"HSE06": 5.2, "PBE0": 5.6, "r2SCAN": 4.38, "r2SCAN_in_the_large_cell": 4.4}, "below_conduction_band_in_HSE06_eV": 0.39}, {"transition": "(-2/-4)", "above_valence_band_eV": {"HSE06": 5.24, "PBE0": 5.63, "r2SCAN": 4.42, "r2SCAN_in_the_large_cell": 4.34}, "below_conduction_band_in_HSE06_eV": 0.35}, {"transition": "(-4/-5)", "above_valence_band_eV": {"HSE06": 5.42, "PBE0": 5.82, "r2SCAN": 4.61, "r2SCAN_in_the_large_cell": 4.65}, "below_conduction_band_in_HSE06_eV": 0.16}], "levels_of_metastable_charges_between": [{"transition": "(-2/-3)", "above_valence_band_eV": {"HSE06": 5.29, "r2SCAN": 4.5}, "below_conduction_band_in_HSE06_eV": 0.29}, {"transition": "(-3/-4)", "above_valence_band_eV": {"HSE06": 5.18, "r2SCAN": 4.34}, "below_conduction_band_in_HSE06_eV": 0.4}], "parts_alone": {"Al_Hf": {"stable_charges_in_HSE06": [1, 0, -1], "charge_transition_levels": [{"transition": "(+1/0)", "above_valence_band_eV": {"HSE06": 0.5, "PBE0": 0.89, "r2SCAN": -0.1}, "below_conduction_band_in_HSE06_eV": 5.08}, {"transition": "(0/-1)", "above_valence_band_eV": {"HSE06": 1.04, "PBE0": 1.42, "r2SCAN": 0.38, "r2SCAN_in_the_large_cell": 0.37}, "below_conduction_band_in_HSE06_eV": 4.54}]}, "Ta_Hf": {"stable_charges_in_HSE06": [1, 0, -1, -3, -4], "charge_transition_levels": [{"transition": "(+1/0)", "above_valence_band_eV": {"HSE06": 4.64, "PBE0": 5.03, "r2SCAN": 3.94, "r2SCAN_in_the_large_cell": 3.94}, "below_conduction_band_in_HSE06_eV": 0.94}, {"transition": "(0/-1)", "above_valence_band_eV": {"HSE06": 5.07, "PBE0": 5.48, "r2SCAN": 4.22, "r2SCAN_in_the_large_cell": 4.22}, "below_conduction_band_in_HSE06_eV": 0.51}, {"transition": "(-1/-3)", "above_valence_band_eV": {"HSE06": 5.14, "PBE0": 5.54, "r2SCAN": 4.35, "r2SCAN_in_the_large_cell": 4.33}, "below_conduction_band_in_HSE06_eV": 0.44}, {"transition": "(-3/-4)", "above_valence_band_eV": {"HSE06": 5.43, "PBE0": 5.83, "r2SCAN": 4.63, "r2SCAN_in_the_large_cell": 4.66}, "below_conduction_band_in_HSE06_eV": 0.15}], "levels_of_metastable_charges_between": [{"transition": "(-1/-2)", "above_valence_band_eV": {"HSE06": 5.23, "PBE0": 5.63, "r2SCAN": 4.44, "r2SCAN_in_the_large_cell": 4.39}, "below_conduction_band_in_HSE06_eV": 0.35}, {"transition": "(-2/-3)", "above_valence_band_eV": {"HSE06": 5.06, "PBE0": 5.45, "r2SCAN": 4.26, "r2SCAN_in_the_large_cell": 4.26}, "below_conduction_band_in_HSE06_eV": 0.53}]}}, "states": [{"method": "HSE06", "charge": 2, "stable_for_fermi_levels_eV": [0.0, 0.4], "net_spin_μB": 2, "structure": "One Ta lies on a 7-fold site of Hf, with 7 O at 1.92 to 2.29 Å. One Al lies on a 7-fold site of Hf, with 6 O at 1.89 to 2.00 Å. Those two atoms are 3.63 Å apart. Its largest moments, in μB, are 0.83 on O, 0.76 on O and 0.22 on O.", "energy_eV": {"HSE06": 20976.141}, "of_which_Kumagai_Oba_correction_eV": -0.354, "nearest_atoms": ["Ta -1.42 -1.12 -0.07", "Al 1.42 1.12 0.07", "O 2.11 -0.05 -1.25", "O -2.31 -2.68 -0.74", "O -0.62 0.00 -1.42", "O 0.45 2.55 -0.79", "O -0.02 0.26 1.03", "O 2.78 2.28 -0.68", "O 2.51 -0.04 1.22", "O 1.70 2.26 1.69", "O -2.67 -0.13 1.16", "O -0.91 -2.06 1.67", "O 0.26 -2.15 -0.73", "O -3.10 -0.13 -1.29"], "next_state_found": {"method": "HSE06", "higher_by_eV": {"HSE06": 0.05}, "net_spin_μB": 2, "structure": "One Al lies 0.36 Å from a 7-fold site of Hf, with 6 O at 1.89 to 1.99 Å. One Ta lies on a 7-fold site of Hf, with 7 O at 1.93 to 2.28 Å. Those two atoms are 3.71 Å apart. Its largest moments, in μB, are 0.78 on O, 0.76 on O and 0.18 on O."}}, {"method": "HSE06", "charge": 1, "stable_for_fermi_levels_eV": [0.4, 0.9], "net_spin_μB": 1, "structure": "One Ta lies on a 7-fold site of Hf, with 7 O at 1.93 to 2.27 Å. One Al lies 0.34 Å from a 7-fold site of Hf, with 6 O at 1.91 to 1.98 Å. Those two atoms are 3.68 Å apart. Its largest moments, in μB, are 0.79 on O and 0.14 on O.", "energy_eV": {"HSE06": 20976.539}, "of_which_Kumagai_Oba_correction_eV": -0.235, "nearest_atoms": ["Ta -1.43 -1.15 -0.13", "Al 1.43 1.15 0.13", "O 1.70 2.17 1.72", "O -0.64 -0.04 -1.49", "O -2.32 -2.73 -0.80", "O 2.49 -0.11 1.17", "O 0.42 2.54 -0.80", "O 2.80 2.23 -0.76", "O -0.07 0.19 0.96", "O 2.09 -0.07 -1.29", "O -2.70 -0.18 1.11", "O -0.93 -2.12 1.62", "O 0.24 -2.19 -0.78", "O -3.09 -0.17 -1.34"], "next_state_found": {"method": "HSE06", "higher_by_eV": {"HSE06": 0.2}, "net_spin_μB": 1, "structure": "One Al lies 0.34 Å from a 7-fold site of Hf, with 6 O at 1.89 to 2.14 Å. One Ta lies on a 7-fold site of Hf, with 7 O at 1.90 to 2.22 Å. Those two atoms are 3.69 Å apart. Its largest moments, in μB, are 0.86 on O."}}, {"method": "HSE06", "charge": 0, "stable_for_fermi_levels_eV": [0.9, 4.94], "net_spin_μB": 0, "structure": "One Ta lies on a 7-fold site of Hf, with 7 O at 1.92 to 2.26 Å. One Al lies on a 7-fold site of Hf, with 6 O at 1.89 to 2.13 Å. Those two atoms are 3.75 Å apart.", "energy_eV": {"HSE06": 20977.436}, "of_which_Kumagai_Oba_correction_eV": 0, "nearest_atoms": ["Ta -1.41 -1.24 -0.08", "Al 1.41 1.24 0.08", "O 1.75 2.11 1.72", "O 0.35 2.61 -0.75", "O -0.62 -0.15 -1.45", "O -2.28 -2.82 -0.75", "O 2.94 2.14 -0.74", "O 2.09 -0.09 -1.26", "O -2.69 -0.28 1.16", "O -0.06 0.14 1.00", "O -0.89 -2.19 1.66", "O 0.28 -2.27 -0.73", "O 2.51 -0.20 1.20", "O -3.07 -0.28 -1.28"], "next_state_found": {"method": "HSE06", "higher_by_eV": {"HSE06": 0.16}, "net_spin_μB": 0, "structure": "One Al lies on a 7-fold site of Hf, with 6 O at 1.88 to 2.16 Å. One Ta lies on a 7-fold site of Hf, with 7 O at 1.89 to 2.21 Å. Those two atoms are 3.65 Å apart."}}, {"method": "HSE06", "charge": -1, "stable_for_fermi_levels_eV": [4.94, 5.2], "net_spin_μB": 1, "structure": "One Al lies on a 7-fold site of Hf, with 6 O at 1.89 to 2.12 Å. One Ta lies on a 7-fold site of Hf, with 7 O at 1.97 to 2.34 Å. Those two atoms are 3.75 Å apart. Its largest moments, in μB, are 0.68 on Ta.", "energy_eV": {"HSE06": 20982.374}, "of_which_Kumagai_Oba_correction_eV": 0.353, "nearest_atoms": ["Al 1.40 1.25 0.07", "Ta -1.40 -1.25 -0.07", "O 1.76 2.13 1.70", "O 0.35 2.61 -0.78", "O 2.93 2.14 -0.76", "O -0.59 -0.15 -1.50", "O 2.10 -0.11 -1.28", "O -2.33 -2.89 -0.84", "O -0.89 -2.18 1.68", "O -0.09 0.21 1.05", "O -2.78 -0.28 1.20", "O 2.50 -0.18 1.17", "O 0.28 -2.33 -0.82", "O -3.09 -0.23 -1.32"], "next_state_found": {"method": "HSE06", "higher_by_eV": {"HSE06": 0.06}, "net_spin_μB": 1, "structure": "One Al lies on a 7-fold site of Hf, with 6 O at 1.90 to 2.13 Å. One Ta lies on a 7-fold site of Hf, with 7 O at 1.99 to 2.38 Å. Those two atoms are 3.69 Å apart. Its largest moments, in μB, are 0.68 on Ta."}}, {"method": "HSE06", "charge": -2, "stable_for_fermi_levels_eV": [5.2, 5.24], "net_spin_μB": 2, "structure": "One Al lies on a 7-fold site of Hf, with 6 O at 1.90 to 2.08 Å. One Ta lies on a 7-fold site of Hf, with 7 O at 2.07 to 2.38 Å. Those two atoms are 3.75 Å apart. Its largest moments, in μB, are 1.21 on Ta and 0.10 on O.", "energy_eV": {"HSE06": 20987.571}, "of_which_Kumagai_Oba_correction_eV": 0.812, "nearest_atoms": ["Al 1.36 -1.29 0.07", "Ta -1.36 1.29 -0.07", "O 1.71 -0.36 1.68", "O 0.32 0.04 -0.84", "O 2.90 -0.36 -0.76", "O -0.09 -2.32 1.00", "O 2.08 -2.62 -1.29", "O -0.92 0.34 1.72", "O 2.47 -2.67 1.16", "O -2.37 -0.38 -0.82", "O -0.34 2.72 -1.30", "O -2.85 2.29 1.16", "O -0.21 2.73 1.23", "O -3.04 2.33 -1.39", "O -0.62 -2.60 -1.54"], "next_state_found": {"method": "HSE06", "higher_by_eV": {"HSE06": 0.08}, "net_spin_μB": 2, "structure": "One Al lies on a 7-fold site of Hf, with 6 O at 1.89 to 2.08 Å. One Ta lies on a 7-fold site of Hf, with 7 O at 2.11 to 2.38 Å. Those two atoms are 3.44 Å apart. Its largest moments, in μB, are 1.24 on Ta and 0.10 on O."}}, {"method": "HSE06", "charge": -3, "stable_for_fermi_levels_eV": null, "net_spin_μB": 1, "structure": "One Al lies on a 7-fold site of Hf, with 6 O at 1.88 to 2.03 Å. One Ta lies on a 7-fold site of Hf, with 7 O at 2.04 to 2.32 Å. Those two atoms are 3.79 Å apart. Of the host's other atoms, these have drawn together: Hf–O from 3.28 to 2.65 Å. Its largest moments, in μB, are 0.69 on Ta.", "energy_eV": {"HSE06": 20992.864}, "of_which_Kumagai_Oba_correction_eV": 1.364}, {"method": "HSE06", "charge": -4, "stable_for_fermi_levels_eV": [5.24, 5.42], "net_spin_μB": 0, "structure": "One Al lies on a 7-fold site of Hf, with 6 O at 1.88 to 2.13 Å. One Ta lies 0.72 Å from a 7-fold site of Hf, with 6 O at 2.04 to 2.73 Å. Those two atoms are 3.96 Å apart. Of the host's other atoms, these have drawn together: O–Hf from 3.45 to 2.47 Å.", "energy_eV": {"HSE06": 20998.047}, "of_which_Kumagai_Oba_correction_eV": 2.143, "nearest_atoms": ["Al -1.29 -1.49 -0.19", "Ta 1.29 1.49 0.19", "O -0.81 -0.37 -1.63", "O -0.95 -2.37 1.47", "O -2.33 -2.90 -1.00", "O 0.27 -2.42 -0.96", "O 2.68 1.99 -1.21", "O 0.19 2.58 -1.15", "O -2.78 -0.43 0.80", "O 1.40 1.62 2.28", "O -0.20 -0.01 0.88", "O 2.37 -0.31 0.90", "O -0.88 2.61 1.41", "O -3.33 -0.10 -1.73", "O 2.31 -0.55 -1.70", "Zr 0.89 3.64 2.21"], "next_state_found": {"method": "HSE06", "higher_by_eV": {"HSE06": 0.11}, "net_spin_μB": 0, "structure": "One Al lies on a 7-fold site of Hf, with 6 O at 1.88 to 2.04 Å. One Ta lies on a 7-fold site of Hf, with 7 O at 2.04 to 2.42 Å and 1 Zr at 2.75 Å. Those two atoms are 3.70 Å apart. Of the host's other atoms, these have drawn together: Hf–O from 3.28 to 2.73 Å and Zr–O from 3.23 to 2.33 Å."}}, {"method": "HSE06", "charge": -5, "stable_for_fermi_levels_eV": [5.42, 5.58], "net_spin_μB": 1, "structure": "One Al lies on a 7-fold site of Hf, with 6 O at 1.87 to 2.11 Å. One Ta lies 0.56 Å from a 7-fold site of Hf, with 6 O at 2.10 to 2.40 Å. Those two atoms are 3.97 Å apart. Of the host's other atoms, these have drawn together: Zr–O from 3.23 to 2.58 Å, Zr–O from 3.23 to 2.55 Å and O–Hf from 3.45 to 2.73 Å. Its largest moments, in μB, are 0.68 on Ta.", "energy_eV": {"HSE06": 21003.471}, "of_which_Kumagai_Oba_correction_eV": 2.909, "nearest_atoms": ["Al -1.38 -1.42 -0.08", "Ta 1.38 1.42 0.08", "O -0.93 -0.38 -1.56", "O -1.01 -2.30 1.57", "O -2.40 -2.85 -0.91", "O 0.20 -2.35 -0.84", "O -2.88 -0.40 0.90", "O 1.40 1.74 2.16", "O -0.31 0.07 0.96", "O 2.60 2.33 -1.41", "O 0.04 2.30 -1.33", "O 2.29 -0.35 1.03", "O 2.10 -0.22 -1.51", "O -3.40 0.02 -1.65"], "next_state_found": {"method": "HSE06", "higher_by_eV": {"HSE06": 0.26}, "net_spin_μB": 1, "structure": "One Al lies on a 7-fold site of Hf, with 6 O at 1.89 to 2.10 Å. One Ta lies 0.64 Å from a 7-fold site of Hf, with 6 O at 2.11 to 2.48 Å, 1 Hf at 2.91 Å and 1 Zr at 2.91 Å. Those two atoms are 3.56 Å apart. Of the host's other atoms, these have drawn together: Zr–O from 3.23 to 2.48 Å and O–Hf from 3.45 to 2.64 Å. Its largest moments, in μB, are 0.65 on Ta."}}, {"method": "HSE06", "charge": -6, "stable_for_fermi_levels_eV": null, "net_spin_μB": 0, "structure": "One Al lies on a 7-fold site of Hf, with 6 O at 1.89 to 2.05 Å. One Ta lies 0.65 Å from a 7-fold site of Hf, with 5 O at 2.04 to 2.30 Å. Those two atoms are 3.83 Å apart. Of the host's other atoms, these have drawn together: Zr–O from 3.23 to 2.69 Å, O–Hf from 3.45 to 2.52 Å and O–Hf from 3.45 to 2.64 Å. Of the host's other atoms, these have drawn apart: Hf–O from 2.25 to 3.05 Å.", "energy_eV": {"HSE06": 21009.143}, "of_which_Kumagai_Oba_correction_eV": 3.766}, {"method": "HSE06", "charge": -7, "stable_for_fermi_levels_eV": null, "net_spin_μB": 1, "structure": "One Al lies on a 7-fold site of Hf, with 6 O at 1.89 to 2.02 Å. One Ta lies 0.66 Å from a 7-fold site of Hf, with 6 O at 2.07 to 2.81 Å. Those two atoms are 3.90 Å apart. Of the host's other atoms, these have drawn together: Zr–O from 3.23 to 2.69 Å, O–Hf from 3.45 to 2.52 Å and O–Hf from 3.45 to 2.56 Å. Of the host's other atoms, these have drawn apart: Hf–O from 2.25 to 3.13 Å. Its largest moments, in μB, are 0.39 on Zr.", "energy_eV": {"HSE06": 21014.967}, "of_which_Kumagai_Oba_correction_eV": 4.8}, {"method": "HSE06", "charge": -8, "stable_for_fermi_levels_eV": null, "net_spin_μB": 0, "structure": "One Al lies on a 7-fold site of Hf, with 6 O at 1.91 to 2.04 Å. One Ta lies 0.70 Å from a 7-fold site of Hf, with 5 O at 2.09 to 2.29 Å and 1 Hf at 2.94 Å. Those two atoms are 3.90 Å apart. Of the host's other atoms, these have drawn together: O–Hf from 3.45 to 2.48 Å, Zr–Hf from 3.72 to 2.96 Å and O–Hf from 3.45 to 2.43 Å. Of the host's other atoms, these have drawn apart: Hf–O from 2.13 to 2.78 Å and Hf–O from 2.25 to 3.18 Å.", "energy_eV": {"HSE06": 21021.214}, "of_which_Kumagai_Oba_correction_eV": 6.121}], "search": {"charges_tried": [-8, -7, -6, -5, -4, -3, -2, -1, 0, 1, 2, 3], "r2SCAN_relaxations_in_the_small_cell": 594, "r2SCAN_relaxations_in_the_main_cell": 103, "HSE06_relaxations": 51}, "host_crystal": {"lattice": "relaxed in r²SCAN", "primitive_cell_Å": ["0.0000 5.0513 0.0000", "-0.0078 0.0000 5.0786", "5.2656 0.0000 -0.0080"], "atoms_Å": ["Hf 0.1747 1.1744 0.0010", "Zr 5.1052 3.8692 2.5347", "Zr 2.4724 1.1821 2.5387", "Hf 2.8075 3.8769 -0.0031", "O 0.6838 2.1651 1.8207", "O 4.5383 2.8609 4.3656", "O 1.9054 2.1904 4.3696", "O 3.3166 2.8862 1.8166", "O 1.2180 4.8622 3.8199", "O 4.0558 0.1906 1.2611", "O 1.4230 4.8608 1.2651", "O 3.8508 0.1891 3.8159"], "static_permittivity_in_r2SCAN_xx_yy_zz": [20.5, 25.8, 24.5], "supercells": {"small": {"atoms": 96, "nearest_image_Å": 10.5}, "main": {"atoms": 144, "nearest_image_Å": 12.5, "matrix": [[-2, 1, -1], [1, -2, -1], [-1, -2, 1]], "k_point": [0.188, 0.187, -0.25]}, "large": {"atoms": 312, "nearest_image_Å": 16}}}, "notes_on_the_results": {"notes_with_values_in_HSE06_unless_they_name_another_method": ["Al_Hf–Ta_Hf(-2) has another spin within 0.1 eV, so its spin is undecided.", "Al_Hf–Ta_Hf(-4) has more electrons than such parts usually hold, near the conduction band, so some may be the host's own.", "Al_Hf–Ta_Hf(-4) fits a point charge poorly, so its correction may be off by 0.2 eV, by a rough estimate.", "Al_Hf–Ta_Hf(-5) has more electrons than such parts usually hold, near the conduction band, so some may be the host's own.", "Al_Hf–Ta_Hf(-5) has a charge correction of 2.9 eV, so its energy is less sure.", "Al_Hf–Ta_Hf(-5) fits a point charge poorly, so its correction may be off by 0.2 eV, by a rough estimate.", "Al_Hf–Ta_Hf(+2) has a state in which atoms of the host have joined or left their sites to take the further holes, which isn't counted. It would lie under the less positive charges for a Fermi level below 0.80 eV. The state that is given lies 0.40 eV above it.", "Al_Hf–Ta_Hf(+3) has a state in which atoms of the host have joined or left their sites to take the further holes, which isn't counted. It would lie under the less positive charges for a Fermi level below 0.91 eV.", "As the cell gives it, Al_Hf would also take the charge -5 within 0.5 eV of the conduction band. That isn't counted, as those electrons may be the host's own, and so may those of any level as near to that band.", "Al_Hf(+1) has a state in which atoms of the host have joined or left their sites to take the further holes, which isn't counted. It would lie under the less positive charges for a Fermi level below 1.34 eV. The state that is given lies 1.14 eV above it.", "Al_Hf(+2) has a state in which atoms of the host have joined or left their sites to take the further holes, which isn't counted. It would lie under the less positive charges for a Fermi level below 1.16 eV.", "Ta_Hf(-3) has more electrons than such parts usually hold, near the conduction band, so some may be the host's own.", "Ta_Hf(-4) has more electrons than such parts usually hold, near the conduction band, so some may be the host's own.", "In HSE06 the host traps a hole by itself, 0.34 eV from the band's edge, so a further one that a defect holds no more than 0.05 eV deeper isn't counted."]}, "run_times": ["search of many r²SCAN relaxations, four at a time, in the small cell, 15 runs (96 atoms): 1,472 to 3,272 s each on 16 vCPUs (AMD EPYC).", "r²SCAN relaxation, in the main cell, 104 runs: 66 to 939 s each on 8 vCPUs (AMD EPYC, Intel Xeon).", "HSE06 band edges, in the primitive cell (12 atoms): 27 s on 32 vCPUs (AMD EPYC).", "r²SCAN band edges, in the primitive cell, 2 runs (12 atoms): 9 to 48 s each on 32 vCPUs (AMD EPYC).", "HSE06 relaxation, in the main cell, 52 runs: 7 to 38 s each on one H100.", "r²SCAN relaxation, in the large cell: 78 s on 32 vCPUs (AMD EPYC).", "r²SCAN relaxation, in the large cell, 9 runs: 7 to 21 s each on one H100.", "PBE0 relaxation, in the main cell, 10 runs: 6 to 26 s each on one H100.", "PBE0 band edges, in the primitive cell (12 atoms): 24 s on 32 vCPUs (AMD EPYC)."]}